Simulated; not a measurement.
{"subject": "Diffusion of the Hf interstitial, at charge +4, along the (011) twin boundary of HfO2 (monoclinic)", "series": ["Interstitials diffusing along the (011) twin boundary of HfO2 (monoclinic), in which the moving element or its charge changes", "Diffusion of the Hf interstitial, at charge +4, along grain boundaries of HfO2 (monoclinic), in which the boundary changes"], "method": "Plane-wave PAW r²SCAN, at a cutoff of 540 eV, with no spin–orbit coupling, zero-point energy, tunnelling or entropy. The periodic cell has 324 sites and one defect, 9.5 Å from its images. Its size is fixed, as are the atoms at its second boundary, 17.1 Å away on one side and 15.7 Å on the other side. The perfect crystal's cell has 240 sites, and meshes that are about as dense. A learned potential proposed the defect's forms and the hops between them, some of several atoms at once, within about 4.5 Å of the boundary. An optimiser of ours then relaxed on r²SCAN's forces the forms that might be lowest, and the forms and saddles of the lowest routes, aiming at 0.03 eV/Å, on 2 k-points and with a Gaussian smearing of 0.01 eV. Those runs had no spin. For some lesser hop it found only a path that stays under the route's top, and no saddle. Hops in which atoms pass from site to site in a ring round the cell were left out. Each relaxed hop was traced from end to end, in steps that move no atom by more than about 0.7 Å, so a short one may have no points but its ends and its top. No frequencies were calculated. Each energy is a single point on 2 k-points, with a search for lower electronic states, extrapolated from a smearing of 0.01 eV. In the hybrids that search is the program's lighter one. The other methods are such single points on r²SCAN's deciding structures, on 2 k-points, scaled to their own volume of HfO2: HSE06 (510 eV, lengths × 1), DD-PBE0 (510 eV, lengths × 1.001) and PBEsol (510 eV, lengths × 0.9974). Lengths, charges and moments are r²SCAN's. DD-PBE0 is a dielectric-dependent hybrid, whose share of exact exchange, 0.22, is one over r²SCAN's electronic permittivity of the host. The cell's charge is fixed, on a uniform background, with no correction for its images. Levels are means over the k-points, counted from the perfect crystal's valence edge. One with little share near the defect is the host's. The cell's charge bends the bands, and so shifts them by tenths of an eV or more. A route is a chain of hops that carries the defect on without end, at least partly along the named direction, and its migration barrier is its highest point over that defect's lowest form. Of the host's atoms only Hf was sent from site to site, so forms and routes with antisites weren't sought, though any that turned up count. They could raise or lower the barrier. The clean boundary has the crystal's composition, and a strongly bound defect may mean that a real one doesn't. Each migration barrier counts from the lowest state in its own cell, so where the boundary binds the mover it can have a higher one than the crystal and still carry more.", "known_errors": "In random cases with a gap, a second search, twice as hard and on another potential, changed the easiest direction's value by 0.14 eV on average (10% of the mean value), and by over 0.1 eV in 2 of 12, and the other direction's by 0.05 eV on average (3% of the mean value), and by over 0.1 eV in 1 of 10. In tests, mostly of metals' grain boundaries, a new search in a cell of about twice the area changed the easiest direction's value by 0.15 eV on average (8% of the mean value), and by over 0.1 eV in 7 of 12, and the other direction's by 0.13 eV on average (6% of the mean value), and by over 0.1 eV in 3 of 11. One ordered boundary or interface at 0 K isn't a real one, which is more disordered and has many routes.", "lab_check": "This sort missed its lab check, of migration barriers in oxides. The mean error of r²SCAN was 2.69 eV for 6 measured activation energies, none in HfO₂ (75% of their size, with all of ours too low). Differences between movers in one oxide were off by 2.33 eV, or 166% of their measured size. A measured one can include the cost of forming the defect, which a migration barrier doesn't.", "clean_boundary": {"method": "r²SCAN", "crystal": "monoclinic", "disorientation_deg": 89.54, "energy_J_m2": 0.725, "excess_volume_A": -0.14, "roomiest_hole_radius_A": 2.13, "roomiest_hole_radius_in_the_bulk_A": 2.03, "repeat_in_coincidence_cells": 1, "found_by": "A search of 1,266 trials on interatomic potentials, ranked by the learned PET-MAD, varied the grains' slide, the boundary's number of atoms and its repeat, at the crystal's composition. r²SCAN relaxed the lowest candidates, and this is the lowest of those that ended soundly, or the simplest that ties with it. Another form lies within 3% of its energy.", "electron's_potential_in_the_upper_grain_over_the_lower_eV": -0.46, "parted_faces": "That work of separation is to the faces that its cut leaves. "}, "gap_of_the_perfect_crystal_eV": {"r²SCAN": 4.59, "HSE06": 5.68, "DD-PBE0": 6.15, "PBEsol": 4.0}, "doubts": ["Some of these results are doubtful; see the notes after them."], "in_the_perfect_crystal": [{"defect": "the Hf interstitial", "searched": {"PET-MAD": {"starts": 89, "forms": 9, "paths": 125}, "r²SCAN": {"forms": 8, "paths": 2, "further_tops_looked_at": 3}}, "forms": [{"form": "A", "Hf_atom_farthest_off_a_site": {"neighbours_A": {"O": [1.97, 1.99, 2.05, 2.08, 2.13, 2.31]}, "next_atom_beyond_those_A": 2.48, "Voronoi_volume_A3": 8.9, "from_the_nearest_Hf_site_A": 2.15, "Bader_charge_e": 2.5}, "host_atoms_well_off_their_sites": 1, "levels": {"r²SCAN": {"highest_filled": {"eV": -0.02, "share_near_the_defect": 0.0}, "lowest_empty": {"eV": 3.37, "share_near_the_defect": 0.79}}, "HSE06": {"highest_filled": {"eV": -0.01, "share_near_the_defect": 0.0}, "lowest_empty": {"eV": 4.39, "share_near_the_defect": 0.8}}}, "over_the_lowest_form_eV": {"r²SCAN": 0.0}}, {"form": "B", "Hf_atom_farthest_off_a_site": {"neighbours_A": {"O": [1.99, 2.02, 2.04, 2.06, 2.12, 2.28, 2.37]}, "next_atom_beyond_those_A": 2.82, "Voronoi_volume_A3": 8.7, "from_the_nearest_Hf_site_A": 1.96, "Bader_charge_e": 2.54}, "host_atoms_well_off_their_sites": 2, "levels": {"r²SCAN": {"highest_filled": {"eV": -0.03, "share_near_the_defect": 0.01}, "lowest_empty": {"eV": 3.85, "share_near_the_defect": 0.71}}}, "over_the_lowest_form_eV": {"r²SCAN": 0.32}}, {"form": "C", "Hf_atom_farthest_off_a_site": {"neighbours_A": {"O": [1.99, 1.99, 2.0, 2.01, 2.17, 2.22]}, "next_atom_beyond_those_A": 2.76, "Voronoi_volume_A3": 8.8, "from_the_nearest_Hf_site_A": 2.26, "Bader_charge_e": 2.55}, "host_atoms_well_off_their_sites": 1, "levels": {"r²SCAN": {"highest_filled": {"eV": -0.02, "share_near_the_defect": 0.01}, "lowest_empty": {"eV": 3.4, "share_near_the_defect": 0.77}}}, "over_the_lowest_form_eV": {"r²SCAN": 0.47}}, {"form": "D", "Hf_atom_farthest_off_a_site": {"neighbours_A": {"O": [1.95, 1.97, 2.06, 2.12, 2.28, 2.29, 2.39]}, "next_atom_beyond_those_A": 2.64, "Voronoi_volume_A3": 9.1, "from_the_nearest_Hf_site_A": 2.08, "Bader_charge_e": 2.55}, "host_atoms_well_off_their_sites": 2, "levels": {"r²SCAN": {"highest_filled": {"eV": -0.03, "share_near_the_defect": 0.02}, "lowest_empty": {"eV": 3.6, "share_near_the_defect": 0.77}}}, "over_the_lowest_form_eV": {"r²SCAN": 1.41}}, {"form": "E", "Hf_atom_farthest_off_a_site": {"neighbours_A": {"O": [1.94, 1.97, 2.08, 2.15, 2.17, 2.25, 2.49]}, "next_atom_beyond_those_A": 2.79, "Voronoi_volume_A3": 9.0, "from_the_nearest_Hf_site_A": 2.14, "Bader_charge_e": 2.56}, "host_atoms_well_off_their_sites": 2, "levels": {"r²SCAN": {"highest_filled": {"eV": -0.03, "share_near_the_defect": 0.02}, "lowest_empty": {"eV": 3.78, "share_near_the_defect": 0.79}}}, "over_the_lowest_form_eV": {"r²SCAN": 1.48}}, {"form": "F", "Hf_atom_farthest_off_a_site": {"neighbours_A": {"O": [1.96, 1.99, 2.03, 2.05, 2.06, 2.39]}, "next_atom_beyond_those_A": 2.87, "Voronoi_volume_A3": 9.2, "from_the_nearest_Hf_site_A": 1.82, "Bader_charge_e": 2.53}, "host_atoms_well_off_their_sites": 3, "levels": {"r²SCAN": {"highest_filled": {"eV": -0.03, "share_near_the_defect": 0.01}, "lowest_empty": {"eV": 3.59, "share_near_the_defect": 0.78}}}, "over_the_lowest_form_eV": {"r²SCAN": 1.59}}, {"form": "G", "Hf_atom_farthest_off_a_site": {"neighbours_A": {"O": [1.94, 1.99, 2.05, 2.12, 2.15, 2.23]}, "next_atom_beyond_those_A": 2.62, "Voronoi_volume_A3": 9.1, "from_the_nearest_Hf_site_A": 2.08, "Bader_charge_e": 2.52}, "host_atoms_well_off_their_sites": 2, "levels": {"r²SCAN": {"highest_filled": {"eV": 0.04, "share_near_the_defect": 0.01}, "lowest_empty": {"eV": 3.38, "share_near_the_defect": 0.81}}}, "over_the_lowest_form_eV": {"r²SCAN": 1.73}}, {"form": "H", "Hf_atom_farthest_off_a_site": {"neighbours_A": {"O": [1.97, 2.0, 2.04, 2.06, 2.15, 2.19]}, "next_atom_beyond_those_A": 2.7, "Voronoi_volume_A3": 9.1, "from_the_nearest_Hf_site_A": 2.17, "Bader_charge_e": 2.54}, "host_atoms_well_off_their_sites": 2, "levels": {"r²SCAN": {"highest_filled": {"eV": 0.02, "share_near_the_defect": 0.05}, "lowest_empty": {"eV": 3.72, "share_near_the_defect": 0.79}}}, "over_the_lowest_form_eV": {"r²SCAN": 1.92}}], "main_hops": [{"hop": 1, "between_forms": ["G", "A"], "atoms_that_move_A": [["Hf", 1.94]], "Hf_at_the_top": {"neighbours_A": {"O": [1.91, 1.99, 2.01, 2.05, 2.15]}, "next_atom_beyond_those_A": 2.78, "Voronoi_volume_A3": 9.8, "Bader_charge_e": 2.51}, "levels": {"r²SCAN": {"highest_filled": {"eV": -0.01, "share_near_the_defect": 0.13}, "lowest_empty": {"eV": 3.5, "share_near_the_defect": 0.9}}, "HSE06": {"highest_filled": {"eV": -0.01, "share_near_the_defect": 0.13}, "lowest_empty": {"eV": 4.49, "share_near_the_defect": 0.91}}}, "top_over_its_two_ends_eV": {"r²SCAN": [0.5, 2.23]}, "top_over_the_lowest_form_eV": {"r²SCAN": 2.23}}, {"hop": 2, "between_forms": ["A", "G"], "atoms_that_move_A": [["Hf", 1.52], ["Hf", 1.17]], "Hf_at_the_top": {"neighbours_A": {"O": [1.91, 1.95, 2.04, 2.12]}, "next_atom_beyond_those_A": 2.53, "Voronoi_volume_A3": 10.6, "Bader_charge_e": 2.63}, "levels": {"r²SCAN": {"highest_filled": {"eV": -0.02, "share_near_the_defect": 0.12}, "lowest_empty": {"eV": 3.2, "share_near_the_defect": 0.88}}, "HSE06": {"highest_filled": {"eV": -0.01, "share_near_the_defect": 0.1}, "lowest_empty": {"eV": 4.22, "share_near_the_defect": 0.88}}}, "top_over_its_two_ends_eV": {"r²SCAN": [2.28, 0.55]}, "top_over_the_lowest_form_eV": {"r²SCAN": 2.28}}], "lowest_route_in_any_direction": {"hops_in_a_repeat": 3, "repeat_A": 5.11, "highest_hop": 2, "migration_barrier_eV": {"r²SCAN": 2.28, "HSE06": 2.28, "DD-PBE0": 2.26, "PBEsol": 2.18}}}], "at_the_boundary": [{"defect": "the Hf interstitial", "searched": {"PET-MAD": {"starts": 254, "forms": 71, "paths": 186}, "r²SCAN": {"forms": 36, "paths": 7, "further_tops_looked_at": 37}}, "forms": [{"form": "A", "Hf_atom_farthest_off_a_site": {"height_A": 0.38, "neighbours_A": {"O": [1.99, 2.06, 2.06, 2.1, 2.15, 2.17, 2.33]}, "next_atom_beyond_those_A": 2.91, "Voronoi_volume_A3": 8.6, "from_the_nearest_Hf_site_A": 2.44, "Bader_charge_e": 2.54}, "host_atoms_well_off_their_sites": 1, "levels": {"r²SCAN": {"highest_filled": {"eV": 0.62, "share_near_the_defect": 0.0}, "lowest_empty": {"eV": 3.14, "share_near_the_defect": 0.79}}, "HSE06": {"highest_filled": {"eV": 0.67, "share_near_the_defect": 0.0}, "lowest_empty": {"eV": 4.1, "share_near_the_defect": 0.8}}}, "over_the_lowest_form_eV": {"r²SCAN": 0.0}}, {"form": "B", "Hf_atom_farthest_off_a_site": {"height_A": 0.37, "neighbours_A": {"O": [1.98, 2.06, 2.07, 2.1, 2.13, 2.14, 2.39]}, "next_atom_beyond_those_A": 2.92, "Voronoi_volume_A3": 8.6, "from_the_nearest_Hf_site_A": 2.44, "Bader_charge_e": 2.54}, "host_atoms_well_off_their_sites": 2, "levels": {"r²SCAN": {"highest_filled": {"eV": 0.57, "share_near_the_defect": 0.0}, "lowest_empty": {"eV": 3.17, "share_near_the_defect": 0.8}}}, "over_the_lowest_form_eV": {"r²SCAN": 0.14}}, {"form": "C", "Hf_atom_farthest_off_a_site": {"height_A": 0.34, "neighbours_A": {"O": [1.97, 2.07, 2.09, 2.1, 2.1, 2.12, 2.42]}, "next_atom_beyond_those_A": 2.93, "Voronoi_volume_A3": 8.6, "from_the_nearest_Hf_site_A": 2.45, "Bader_charge_e": 2.54}, "host_atoms_well_off_their_sites": 2, "levels": {"r²SCAN": {"highest_filled": {"eV": 0.58, "share_near_the_defect": 0.0}, "lowest_empty": {"eV": 3.21, "share_near_the_defect": 0.79}}}, "over_the_lowest_form_eV": {"r²SCAN": 0.2}}, {"form": "D", "Hf_atom_farthest_off_a_site": {"height_A": 0.36, "neighbours_A": {"O": [1.97, 2.08, 2.08, 2.09, 2.1, 2.11, 2.45]}, "next_atom_beyond_those_A": 2.94, "Voronoi_volume_A3": 8.6, "from_the_nearest_Hf_site_A": 2.44, "Bader_charge_e": 2.54}, "host_atoms_well_off_their_sites": 4, "levels": {"r²SCAN": {"highest_filled": {"eV": 0.52, "share_near_the_defect": 0.0}, "lowest_empty": {"eV": 3.19, "share_near_the_defect": 0.77}}}, "over_the_lowest_form_eV": {"r²SCAN": 0.25}}, {"form": "E", "Hf_atom_farthest_off_a_site": {"height_A": 4.35, "neighbours_A": {"O": [1.95, 1.97, 2.01, 2.09, 2.15, 2.35]}, "next_atom_beyond_those_A": 2.73, "Voronoi_volume_A3": 9.2, "from_the_nearest_Hf_site_A": 2.24, "Bader_charge_e": 2.5}, "host_atoms_well_off_their_sites": 1, "levels": {"r²SCAN": {"highest_filled": {"eV": 0.42, "share_near_the_defect": 0.0}, "lowest_empty": {"eV": 3.47, "share_near_the_defect": 0.78}}}, "over_the_lowest_form_eV": {"r²SCAN": 0.37}}, {"form": "F", "Hf_atom_farthest_off_a_site": {"height_A": 0.34, "neighbours_A": {"O": [1.95, 2.07, 2.07, 2.07, 2.1, 2.11]}, "next_atom_beyond_those_A": 2.76, "Voronoi_volume_A3": 8.7, "from_the_nearest_Hf_site_A": 2.52, "Bader_charge_e": 2.56}, "host_atoms_well_off_their_sites": 3, "levels": {"r²SCAN": {"highest_filled": {"eV": 0.51, "share_near_the_defect": 0.0}, "lowest_empty": {"eV": 3.36, "share_near_the_defect": 0.78}}}, "over_the_lowest_form_eV": {"r²SCAN": 0.69}}, {"form": "G", "Hf_atom_farthest_off_a_site": {"height_A": 4.7, "neighbours_A": {"O": [1.97, 1.99, 2.04, 2.08, 2.15, 2.35]}, "next_atom_beyond_those_A": 2.53, "Voronoi_volume_A3": 9.0, "from_the_nearest_Hf_site_A": 2.14, "Bader_charge_e": 2.51}, "host_atoms_well_off_their_sites": 1, "levels": {"r²SCAN": {"highest_filled": {"eV": 0.37, "share_near_the_defect": 0.0}, "lowest_empty": {"eV": 3.12, "share_near_the_defect": 0.79}}}, "over_the_lowest_form_eV": {"r²SCAN": 0.83}}, {"form": "H", "Hf_atom_farthest_off_a_site": {"height_A": 1.99, "neighbours_A": {"O": [1.97, 2.05, 2.08, 2.09, 2.1, 2.1, 2.37]}, "next_atom_beyond_those_A": 2.85, "Voronoi_volume_A3": 8.5, "from_the_nearest_Hf_site_A": 2.4, "Bader_charge_e": 2.5}, "host_atoms_well_off_their_sites": 1, "levels": {"r²SCAN": {"highest_filled": {"eV": 0.53, "share_near_the_defect": 0.0}, "lowest_empty": {"eV": 3.3, "share_near_the_defect": 0.8}}}, "over_the_lowest_form_eV": {"r²SCAN": 0.85}}, {"form": "I", "Hf_atom_farthest_off_a_site": {"height_A": 0.39, "neighbours_A": {"O": [2.01, 2.03, 2.1, 2.12, 2.13, 2.21, 2.38]}, "next_atom_beyond_those_A": 2.94, "Voronoi_volume_A3": 9.1, "from_the_nearest_Hf_site_A": 2.09, "Bader_charge_e": 2.61}, "host_atoms_well_off_their_sites": 2, "levels": {"r²SCAN": {"highest_filled": {"eV": 0.61, "share_near_the_defect": 0.0}, "lowest_empty": {"eV": 3.35, "share_near_the_defect": 0.66}}}, "over_the_lowest_form_eV": {"r²SCAN": 1.16}}, {"form": "J", "Hf_atom_farthest_off_a_site": {"height_A": 0.38, "neighbours_A": {"O": [2.04, 2.04, 2.06, 2.08, 2.14, 2.3, 2.3]}, "next_atom_beyond_those_A": 2.99, "Voronoi_volume_A3": 9.1, "from_the_nearest_Hf_site_A": 2.09, "Bader_charge_e": 2.61}, "host_atoms_well_off_their_sites": 3, "levels": {"r²SCAN": {"highest_filled": {"eV": 0.55, "share_near_the_defect": 0.0}, "lowest_empty": {"eV": 3.35, "share_near_the_defect": 0.65}}}, "over_the_lowest_form_eV": {"r²SCAN": 1.35}}], "main_hops": [{"hop": 1, "between_forms": ["I", "A"], "atoms_that_move_A": [["Hf", 1.54]], "Hf_at_the_top": {"height_A": 0.61, "neighbours_A": {"O": [1.93, 1.96, 1.96, 2.09]}, "next_atom_beyond_those_A": 2.52, "Voronoi_volume_A3": 10.5, "Bader_charge_e": 2.59}, "levels": {"r²SCAN": {"highest_filled": {"eV": 0.61, "share_near_the_defect": 0.0}, "lowest_empty": {"eV": 3.46, "share_near_the_defect": 0.7}}}, "top_over_its_two_ends_eV": {"r²SCAN": [0.33, 1.49]}, "top_over_the_lowest_form_eV": {"r²SCAN": 1.49}}, {"hop": 2, "between_forms": ["I", "J"], "atoms_that_move_A": [["O", 1.26], ["O", 0.82]], "O_at_the_top": {"height_A": 0.32, "neighbours_A": {"Hf": [1.96]}, "next_atom_beyond_those_A": 2.51, "Voronoi_volume_A3": 13.4, "Bader_charge_e": -1.34}, "levels": {"r²SCAN": {"highest_filled": {"eV": 0.59, "share_near_the_defect": 0.0}, "lowest_empty": {"eV": 3.37, "share_near_the_defect": 0.82}}}, "top_over_its_two_ends_eV": {"r²SCAN": [0.34, 0.15]}, "top_over_the_lowest_form_eV": {"r²SCAN": 1.5}}, {"hop": 3, "between_forms": ["A", "J"], "atoms_that_move_A": [["Hf", 1.79], ["O", 1.16], ["O", 0.85]], "Hf_at_the_top": {"height_A": 0.38, "neighbours_A": {"O": [1.96, 1.98, 1.99, 2.04, 2.06]}, "next_atom_beyond_those_A": 2.83, "Voronoi_volume_A3": 9.6, "Bader_charge_e": 2.58}, "levels": {"r²SCAN": {"highest_filled": {"eV": 0.6, "share_near_the_defect": 0.0}, "lowest_empty": {"eV": 3.68, "share_near_the_defect": 0.7}}, "HSE06": {"highest_filled": {"eV": 0.65, "share_near_the_defect": 0.0}, "lowest_empty": {"eV": 4.69, "share_near_the_defect": 0.7}}}, "top_over_its_two_ends_eV": {"r²SCAN": [1.69, 0.34]}, "top_over_the_lowest_form_eV": {"r²SCAN": 1.69}}], "lowest_route_along_[100]": {"hops_in_a_repeat": 3, "repeat_A": {"[100]": 5.11, "normal to [100]": 0.0}, "highest_hop": 3, "migration_barrier_eV": {"r²SCAN": 1.69, "HSE06": 1.68, "DD-PBE0": 1.66, "PBEsol": 1.57}}, "lowest_route_along_the_normal_to_[100]": "None was finished."}], "result": {"in the perfect crystal": {"migration_barrier_eV": {"r²SCAN": 2.28, "HSE06": 2.28, "DD-PBE0": 2.26, "PBEsol": 2.18}}, "along [100]": {"migration_barrier_eV": {"r²SCAN": 1.69, "HSE06": 1.68, "DD-PBE0": 1.66, "PBEsol": 1.57}}, "easiest_direction_less_the_perfect_crystal_eV": {"r²SCAN": -0.59, "HSE06": -0.6, "DD-PBE0": -0.59, "PBEsol": -0.61}, "agreement": "The methods agree on the sign. In r²SCAN, HSE06, DD-PBE0 and PBEsol the migration barrier is lower along the boundary. They span 0.02 eV, or 3% of the largest. A charged cell gives no segregation energy, so this doesn't say whether the boundary carries more or less than the crystal. A barrier can be higher only because the defect is bound.", "log10_rates": {"about": "The common logarithm of (kT/h) exp(−E/kT), per second, with that migration barrier as E. The prefactor is assumed, and entropies and correlation are left out, so it may be off by a few powers of ten. It's for a defect that is already there.", "at_400_C": {"easiest direction": {"r²SCAN": 0.5, "HSE06": 0.6, "DD-PBE0": 0.7, "PBEsol": 1.4, "spread": 0.9}, "perfect crystal": {"r²SCAN": -3.9, "HSE06": -3.9, "DD-PBE0": -3.8, "PBEsol": -3.2, "spread": 0.7}}, "at_1000_C": {"easiest direction": {"r²SCAN": 6.7, "HSE06": 6.8, "DD-PBE0": 6.9, "PBEsol": 7.2, "spread": 0.5}, "perfect crystal": {"r²SCAN": 4.4, "HSE06": 4.4, "DD-PBE0": 4.5, "PBEsol": 4.8, "spread": 0.4}}}}, "structures": {"of": "the Hf interstitial, at the boundary, relaxed in r²SCAN", "cell_A": [[9.3556, -7.3571, 0.0], [5.9847, 7.3571, 0.0], [-0.0218, 0.1695, 32.8333]], "boundary_at_z_A": 16.42, "symbols": "O O O O O O O O O O O O O O O O O O O O O O O O O O O Hf Hf Hf Hf Hf Hf Hf Hf Hf Hf Hf Hf O O O O O O O O O O O O O O O O O O O O O O O O O O O O O O O O O O O O O O O O O O O O O O O O O O O O O O O O O O O O O O O O O O O O O O O O O O O O O O O O O O O O O O O O O O O O O O O O O O O O O O O O O O O O O O O O O O O O O O O O O O O O O O O O O O O O O O O O O O O O O O O O O O O O O O O O O O O O O O O O O O O O O O O O O O O O O O O O O O O O O O O O O O O O O Hf Hf Hf Hf Hf Hf Hf Hf Hf Hf Hf Hf Hf Hf Hf Hf Hf Hf Hf Hf Hf Hf Hf Hf Hf Hf Hf Hf Hf Hf Hf Hf Hf Hf Hf Hf Hf Hf Hf Hf Hf Hf Hf Hf Hf Hf Hf Hf Hf Hf Hf Hf Hf Hf Hf Hf Hf Hf Hf Hf Hf Hf Hf Hf Hf Hf Hf Hf Hf Hf Hf Hf Hf Hf Hf Hf Hf Hf Hf Hf Hf Hf Hf Hf Hf Hf Hf Hf Hf Hf Hf Hf Hf Hf Hf Hf Hf", "lowest_form_A": [[0.29, 0.62, 0.23], [1.7, 5.39, 1.12], [0.68, 0.89, 30.3], [4.06, 4.68, 30.62], [3.3, 1.21, 30.68], [1.67, 5.6, 31.04], [1.12, 3.09, 32.28], [4.02, 6.58, 32.41], [3.61, 2.86, 32.51], [5.4, 0.62, 0.23], [6.82, 5.39, 1.12], [5.79, 0.89, 30.3], [9.18, 4.68, 30.62], [8.42, 1.21, 30.68], [6.78, 5.6, 31.04], [6.23, 3.09, 32.28], [9.13, 6.58, 32.41], [8.73, 2.86, 32.51], [10.51, 0.62, 0.23], [11.93, 5.39, 1.12], [10.91, 0.89, 30.3], [14.29, 4.68, 30.62], [13.53, 1.21, 30.68], [11.9, 5.6, 31.04], [11.35, 3.09, 32.28], [14.25, 6.58, 32.41], [13.84, 2.86, 32.51], [5.15, 6.66, 30.52], [4.84, 2.72, 30.76], [2.14, 1.22, 32.44], [2.81, 4.78, 32.51], [10.27, 6.66, 30.52], [9.95, 2.72, 30.76], [7.25, 1.22, 32.44], [7.92, 4.78, 32.51], [15.38, 6.66, 30.52], [15.07, 2.72, 30.76], [12.37, 1.22, 32.44], [13.04, 4.78, 32.51], [3.03, 0.94, 1.43], [4.08, 4.46, 1.45], [1.39, 2.92, 2.31], [0.19, 0.61, 2.7], [3.57, 6.48, 3.2], [3.67, 2.71, 3.36], [0.75, 5.44, 3.47], [0.98, 1.93, 4.91], [3.16, 4.62, 4.99], [3.22, 0.79, 5.14], [1.39, 6.7, 5.95], [5.44, 4.34, 6.03], [2.73, 2.85, 6.9], [3.66, 6.4, 7.03], [5.0, 1.79, 7.22], [0.96, 5.55, 8.5], [2.29, 0.97, 8.69], [3.23, 4.49, 8.79], [0.52, 3.0, 9.66], [4.56, 0.63, 9.76], [2.73, 6.55, 10.56], [2.81, 2.76, 10.72], [4.97, 5.39, 10.8], [5.19, 1.88, 12.27], [2.31, 4.66, 12.35], [2.43, 0.88, 12.51], [5.79, 6.78, 12.92], [4.6, 4.44, 13.43], [1.91, 2.87, 14.24], [2.93, 6.42, 14.26], [4.39, 2.06, 14.77], [5.63, 6.7, 15.41], [2.28, 4.65, 16.04], [1.84, 0.92, 16.13], [4.78, 4.44, 16.46], [4.4, 1.95, 17.39], [2.71, 6.31, 17.89], [1.93, 2.84, 17.96], [5.34, 6.69, 18.36], [4.71, 4.27, 19.12], [2.38, 0.82, 19.63], [2.28, 4.66, 19.82], [5.07, 1.53, 19.93], [5.16, 5.79, 21.25], [2.79, 2.72, 21.42], [2.76, 6.58, 21.61], [0.41, 3.07, 22.25], [4.68, 0.7, 22.64], [3.23, 4.56, 23.3], [2.32, 1.08, 23.48], [0.86, 5.41, 23.66], [5.14, 2.14, 24.93], [3.65, 6.48, 25.1], [2.77, 2.98, 25.29], [1.29, 6.84, 25.95], [5.57, 4.46, 26.36], [3.22, 0.96, 26.97], [3.19, 4.84, 27.16], [0.83, 1.77, 27.33], [0.9, 6.02, 28.66], [3.68, 2.88, 28.76], [3.63, 6.73, 28.96], [1.29, 3.27, 29.52], [8.14, 0.94, 1.43], [9.2, 4.46, 1.45], [6.5, 2.92, 2.31], [5.3, 0.61, 2.7], [8.68, 6.48, 3.2], [8.78, 2.71, 3.36], [5.87, 5.44, 3.47], [6.09, 1.93, 4.91], [8.27, 4.62, 4.99], [8.34, 0.79, 5.14], [6.5, 6.7, 5.95], [10.55, 4.35, 6.04], [7.85, 2.85, 6.9], [8.77, 6.4, 7.03], [10.11, 1.78, 7.22], [6.07, 5.54, 8.49], [7.4, 0.96, 8.69], [8.34, 4.49, 8.79], [5.62, 2.99, 9.68], [9.67, 0.64, 9.76], [7.84, 6.55, 10.56], [7.91, 2.73, 10.72], [10.07, 5.36, 10.8], [10.34, 1.94, 12.24], [7.43, 4.65, 12.33], [7.5, 0.86, 12.51], [10.9, 6.65, 12.91], [9.63, 4.41, 13.51], [6.98, 2.91, 14.33], [8.04, 6.46, 14.27], [9.38, 1.9, 14.58], [10.7, 6.73, 15.36], [7.32, 4.6, 16.08], [6.82, 0.96, 16.16], [9.96, 4.48, 16.33], [9.42, 1.9, 17.53], [7.85, 6.38, 17.89], [6.97, 2.86, 17.88], [10.46, 6.64, 18.31], [9.76, 4.26, 19.01], [7.47, 0.8, 19.63], [7.41, 4.69, 19.82], [10.22, 1.57, 19.91], [10.29, 5.77, 21.23], [7.89, 2.72, 21.4], [7.89, 6.58, 21.61], [5.51, 3.08, 22.24], [9.78, 0.71, 22.63], [8.34, 4.56, 23.29], [7.43, 1.08, 23.47], [5.96, 5.4, 23.66], [10.25, 2.13, 24.92], [8.77, 6.48, 25.09], [7.88, 2.98, 25.29], [6.4, 6.84, 25.95], [10.68, 4.46, 26.35], [8.34, 0.96, 26.97], [8.3, 4.84, 27.15], [5.94, 1.77, 27.33], [6.01, 6.02, 28.66], [8.8, 2.88, 28.75], [8.74, 6.73, 28.96], [6.41, 3.27, 29.52], [13.26, 0.94, 1.43], [14.31, 4.46, 1.45], [11.62, 2.92, 2.31], [10.41, 0.61, 2.7], [13.8, 6.48, 3.2], [13.9, 2.71, 3.36], [10.98, 5.44, 3.47], [11.21, 1.93, 4.91], [13.38, 4.62, 5.0], [13.45, 0.79, 5.14], [11.61, 6.7, 5.96], [15.66, 4.35, 6.04], [12.96, 2.86, 6.91], [13.89, 6.4, 7.03], [15.23, 1.79, 7.22], [11.19, 5.55, 8.5], [12.52, 0.96, 8.69], [13.46, 4.49, 8.8], [10.75, 2.99, 9.65], [14.79, 0.64, 9.76], [12.96, 6.54, 10.57], [13.03, 2.74, 10.72], [15.21, 5.4, 10.8], [15.46, 1.95, 12.24], [12.53, 4.63, 12.36], [12.63, 0.87, 12.5], [16.01, 6.75, 13.01], [14.8, 4.44, 13.42], [12.12, 2.89, 14.28], [13.15, 6.42, 14.27], [14.5, 1.98, 14.61], [15.89, 6.69, 15.49], [12.5, 4.68, 16.06], [12.19, 0.93, 16.15], [14.98, 4.43, 16.37], [14.54, 1.94, 17.54], [12.96, 6.31, 17.91], [12.14, 2.84, 17.95], [15.58, 6.66, 18.35], [14.92, 4.26, 19.09], [12.58, 0.8, 19.62], [12.51, 4.66, 19.81], [15.33, 1.55, 19.95], [15.4, 5.77, 21.26], [13.01, 2.71, 21.42], [13.0, 6.58, 21.61], [10.62, 3.08, 22.24], [14.91, 0.7, 22.65], [13.46, 4.56, 23.3], [12.54, 1.07, 23.47], [11.08, 5.4, 23.65], [15.36, 2.14, 24.93], [13.88, 6.49, 25.1], [12.99, 2.98, 25.29], [11.51, 6.84, 25.94], [15.8, 4.46, 26.36], [13.45, 0.96, 26.97], [13.42, 4.84, 27.15], [11.06, 1.77, 27.33], [11.12, 6.02, 28.66], [13.91, 2.88, 28.76], [13.86, 6.73, 28.96], [11.52, 3.27, 29.52], [4.77, 2.35, 1.46], [5.19, 6.48, 1.64], [2.53, 4.56, 2.94], [2.05, 1.16, 3.33], [4.76, 6.11, 5.02], [4.3, 2.75, 5.39], [1.65, 0.91, 6.63], [2.09, 4.9, 6.87], [3.86, 2.44, 8.74], [4.3, 6.42, 9.01], [1.65, 4.59, 10.24], [1.19, 1.23, 10.58], [3.88, 6.19, 12.3], [3.42, 2.81, 12.67], [0.74, 0.91, 13.98], [1.2, 5.04, 14.19], [2.85, 2.68, 16.07], [3.78, 6.34, 16.07], [1.12, 4.85, 17.86], [0.79, 0.89, 18.16], [3.45, 2.73, 19.48], [3.82, 6.11, 19.79], [1.22, 1.24, 21.59], [1.64, 4.62, 21.88], [4.32, 6.51, 23.11], [3.88, 2.53, 23.43], [2.09, 5.01, 25.25], [1.64, 1.02, 25.54], [4.33, 2.91, 26.78], [4.76, 6.3, 27.1], [2.13, 1.43, 28.88], [2.51, 4.84, 29.19], [9.88, 2.35, 1.46], [10.3, 6.48, 1.64], [7.64, 4.56, 2.94], [7.16, 1.16, 3.33], [9.88, 6.11, 5.03], [9.41, 2.74, 5.39], [6.76, 0.91, 6.62], [7.21, 4.9, 6.87], [8.98, 2.44, 8.74], [9.41, 6.41, 9.01], [6.76, 4.59, 10.23], [6.31, 1.22, 10.57], [9.0, 6.17, 12.3], [8.56, 2.75, 12.68], [5.85, 0.72, 13.89], [6.36, 5.14, 14.07], [8.73, 2.95, 16.05], [8.9, 6.34, 16.06], [6.33, 4.96, 18.06], [5.92, 0.74, 18.22], [8.58, 2.67, 19.45], [8.99, 6.13, 19.78], [6.33, 1.24, 21.59], [6.74, 4.63, 21.89], [9.44, 6.5, 23.11], [9.0, 2.53, 23.42], [7.21, 5.01, 25.25], [6.76, 1.02, 25.54], [9.44, 2.91, 26.77], [9.88, 6.3, 27.1], [7.24, 1.43, 28.88], [7.63, 4.84, 29.19], [15.0, 2.35, 1.46], [15.42, 6.48, 1.64], [12.76, 4.56, 2.95], [12.28, 1.16, 3.33], [14.99, 6.11, 5.03], [14.52, 2.75, 5.39], [11.88, 0.91, 6.62], [12.32, 4.9, 6.88], [14.09, 2.45, 8.74], [14.53, 6.42, 9.01], [11.88, 4.59, 10.25], [11.43, 1.24, 10.58], [14.15, 6.17, 12.32], [13.66, 2.79, 12.71], [11.05, 0.87, 14.0], [11.45, 4.94, 14.18], [13.41, 2.78, 16.07], [14.02, 6.28, 16.09], [11.43, 4.8, 17.92], [11.1, 0.84, 18.1], [13.69, 2.69, 19.45], [14.11, 6.1, 19.78], [11.44, 1.25, 21.57], [11.88, 4.62, 21.88], [14.55, 6.51, 23.12], [14.11, 2.53, 23.42], [12.32, 5.01, 25.25], [11.88, 1.02, 25.54], [14.56, 2.91, 26.77], [14.99, 6.3, 27.1], [12.36, 1.43, 28.88], [12.74, 4.84, 29.19], [5.83, 2.8, 16.04]], "top_of_the_easiest_route_A": [[0.29, 0.62, 0.23], [1.7, 5.39, 1.12], [0.68, 0.89, 30.3], [4.06, 4.68, 30.62], [3.3, 1.21, 30.68], [1.67, 5.6, 31.04], [1.12, 3.09, 32.28], [4.02, 6.58, 32.41], [3.61, 2.86, 32.51], [5.4, 0.62, 0.23], [6.82, 5.39, 1.12], [5.79, 0.89, 30.3], [9.18, 4.68, 30.62], [8.42, 1.21, 30.68], [6.78, 5.6, 31.04], [6.23, 3.09, 32.28], [9.13, 6.58, 32.41], [8.73, 2.86, 32.51], [10.51, 0.62, 0.23], [11.93, 5.39, 1.12], [10.91, 0.89, 30.3], [14.29, 4.68, 30.62], [13.53, 1.21, 30.68], [11.9, 5.6, 31.04], [11.35, 3.09, 32.28], [14.25, 6.58, 32.41], [13.84, 2.86, 32.51], [5.15, 6.66, 30.52], [4.84, 2.72, 30.76], [2.14, 1.22, 32.44], [2.81, 4.78, 32.51], [10.27, 6.66, 30.52], [9.95, 2.72, 30.76], [7.25, 1.22, 32.44], [7.92, 4.78, 32.51], [15.38, 6.66, 30.52], [15.07, 2.72, 30.76], [12.37, 1.22, 32.44], [13.04, 4.78, 32.51], [3.03, 0.94, 1.43], [4.08, 4.46, 1.45], [1.39, 2.92, 2.3], [0.18, 0.61, 2.69], [3.56, 6.49, 3.19], [3.66, 2.71, 3.36], [0.74, 5.44, 3.46], [0.97, 1.93, 4.9], [3.14, 4.63, 4.99], [3.21, 0.8, 5.13], [1.38, 6.71, 5.94], [5.42, 4.35, 6.02], [2.72, 2.86, 6.89], [3.65, 6.41, 7.02], [4.98, 1.79, 7.2], [0.94, 5.56, 8.49], [2.27, 0.97, 8.67], [3.2, 4.5, 8.77], [0.49, 3.02, 9.65], [4.53, 0.64, 9.74], [2.71, 6.57, 10.55], [2.78, 2.78, 10.71], [4.9, 5.34, 10.78], [5.15, 1.9, 12.2], [2.26, 4.7, 12.36], [2.37, 0.86, 12.41], [5.79, 6.68, 12.81], [4.54, 4.45, 13.48], [1.76, 2.86, 14.07], [2.8, 6.48, 14.25], [4.2, 1.91, 14.6], [5.54, 6.75, 15.25], [2.4, 4.61, 16.01], [1.67, 0.79, 16.19], [5.04, 4.57, 16.34], [4.33, 1.92, 17.54], [2.78, 6.39, 17.84], [1.83, 2.88, 18.05], [5.4, 6.68, 18.41], [4.71, 4.29, 19.03], [2.4, 0.83, 19.71], [2.29, 4.71, 19.78], [5.09, 1.6, 19.99], [5.16, 5.76, 21.25], [2.81, 2.78, 21.42], [2.77, 6.59, 21.6], [0.46, 3.08, 22.32], [4.69, 0.71, 22.64], [3.26, 4.57, 23.32], [2.34, 1.08, 23.49], [0.91, 5.46, 23.66], [5.14, 2.13, 24.94], [3.67, 6.5, 25.1], [2.78, 2.99, 25.3], [1.31, 6.84, 25.98], [5.58, 4.46, 26.35], [3.23, 0.96, 26.98], [3.2, 4.84, 27.16], [0.84, 1.78, 27.34], [0.9, 6.01, 28.66], [3.69, 2.88, 28.76], [3.63, 6.73, 28.96], [1.3, 3.27, 29.52], [8.14, 0.94, 1.43], [9.2, 4.46, 1.45], [6.5, 2.92, 2.3], [5.29, 0.61, 2.69], [8.68, 6.48, 3.19], [8.78, 2.71, 3.36], [5.86, 5.44, 3.46], [6.08, 1.93, 4.9], [8.26, 4.63, 4.99], [8.33, 0.8, 5.13], [6.48, 6.7, 5.95], [10.54, 4.35, 6.03], [7.83, 2.85, 6.89], [8.76, 6.4, 7.02], [10.1, 1.79, 7.2], [6.04, 5.54, 8.48], [7.38, 0.97, 8.68], [8.31, 4.49, 8.78], [5.61, 2.99, 9.63], [9.65, 0.66, 9.75], [7.8, 6.52, 10.52], [7.9, 2.74, 10.71], [10.04, 5.36, 10.78], [10.3, 1.94, 12.23], [7.37, 4.59, 12.36], [7.44, 0.88, 12.49], [10.81, 6.62, 12.91], [9.6, 4.37, 13.48], [6.87, 2.98, 14.5], [8.03, 6.49, 14.22], [9.31, 1.86, 14.62], [10.73, 6.65, 15.39], [7.54, 4.82, 16.08], [6.68, 0.98, 16.14], [10.08, 4.38, 16.25], [9.37, 1.88, 17.53], [7.91, 6.39, 17.97], [6.99, 2.9, 17.78], [10.52, 6.65, 18.39], [9.76, 4.3, 18.94], [7.5, 0.85, 19.68], [7.44, 4.66, 19.83], [10.31, 1.76, 19.92], [10.3, 5.73, 21.26], [7.93, 2.74, 21.43], [7.9, 6.58, 21.63], [5.56, 3.09, 22.3], [9.77, 0.71, 22.55], [8.36, 4.56, 23.32], [7.45, 1.08, 23.49], [5.99, 5.44, 23.66], [10.24, 2.1, 24.93], [8.78, 6.49, 25.1], [7.89, 2.98, 25.29], [6.42, 6.84, 25.97], [10.69, 4.46, 26.34], [8.34, 0.96, 26.98], [8.31, 4.84, 27.16], [5.96, 1.77, 27.34], [6.01, 6.01, 28.66], [8.8, 2.88, 28.76], [8.75, 6.73, 28.96], [6.41, 3.27, 29.52], [13.25, 0.94, 1.43], [14.31, 4.46, 1.45], [11.61, 2.92, 2.3], [10.41, 0.62, 2.7], [13.79, 6.49, 3.19], [13.89, 2.71, 3.36], [10.97, 5.44, 3.46], [11.2, 1.94, 4.9], [13.37, 4.63, 4.99], [13.44, 0.8, 5.14], [11.6, 6.7, 5.94], [15.65, 4.35, 6.03], [12.95, 2.86, 6.9], [13.88, 6.41, 7.02], [15.22, 1.8, 7.21], [11.17, 5.56, 8.49], [12.49, 0.98, 8.68], [13.45, 4.51, 8.8], [10.73, 3.01, 9.63], [14.77, 0.64, 9.72], [12.93, 6.55, 10.55], [13.01, 2.76, 10.7], [15.24, 5.49, 10.84], [15.36, 1.89, 12.14], [12.49, 4.65, 12.34], [12.61, 0.88, 12.49], [15.82, 6.81, 13.3], [14.78, 4.44, 13.36], [12.12, 2.91, 14.28], [13.06, 6.43, 14.21], [14.54, 1.96, 14.59], [15.75, 6.4, 16.02], [12.7, 4.72, 16.08], [12.14, 0.95, 16.09], [15.29, 3.97, 16.14], [14.59, 1.88, 17.51], [13.0, 6.39, 17.93], [12.19, 2.85, 17.92], [15.77, 6.76, 18.71], [14.84, 4.36, 18.88], [12.62, 0.84, 19.63], [12.51, 4.67, 19.8], [15.33, 1.62, 20.0], [15.34, 5.64, 21.3], [13.06, 2.75, 21.42], [13.0, 6.59, 21.62], [10.69, 3.08, 22.31], [14.92, 0.71, 22.64], [13.48, 4.56, 23.32], [12.56, 1.08, 23.47], [11.12, 5.43, 23.66], [15.36, 2.12, 24.94], [13.9, 6.49, 25.11], [13.0, 2.98, 25.29], [11.53, 6.84, 25.96], [15.8, 4.46, 26.34], [13.46, 0.96, 26.98], [13.42, 4.84, 27.16], [11.07, 1.78, 27.33], [11.12, 6.01, 28.66], [13.92, 2.88, 28.76], [13.86, 6.73, 28.96], [11.52, 3.27, 29.52], [4.77, 2.35, 1.46], [5.18, 6.48, 1.64], [2.52, 4.56, 2.94], [2.04, 1.16, 3.32], [4.75, 6.12, 5.01], [4.29, 2.75, 5.38], [1.63, 0.92, 6.61], [2.08, 4.9, 6.86], [3.84, 2.45, 8.72], [4.28, 6.42, 8.99], [1.64, 4.61, 10.23], [1.19, 1.23, 10.53], [3.86, 6.17, 12.29], [3.38, 2.82, 12.69], [0.67, 0.8, 13.8], [1.14, 5.08, 14.19], [1.5, 2.76, 16.04], [3.76, 6.31, 16.01], [1.12, 5.05, 17.85], [0.8, 0.82, 18.3], [3.43, 2.78, 19.43], [3.85, 6.13, 19.77], [1.26, 1.27, 21.63], [1.68, 4.64, 21.88], [4.34, 6.52, 23.11], [3.9, 2.55, 23.44], [2.11, 5.02, 25.26], [1.66, 1.03, 25.55], [4.34, 2.91, 26.78], [4.77, 6.3, 27.1], [2.13, 1.43, 28.88], [2.52, 4.84, 29.19], [9.88, 2.35, 1.46], [10.3, 6.48, 1.64], [7.64, 4.56, 2.94], [7.16, 1.16, 3.32], [9.86, 6.12, 5.01], [9.4, 2.75, 5.38], [6.75, 0.92, 6.61], [7.19, 4.9, 6.86], [8.96, 2.45, 8.72], [9.39, 6.41, 8.99], [6.73, 4.58, 10.23], [6.29, 1.23, 10.53], [8.93, 6.14, 12.27], [8.51, 2.74, 12.7], [5.75, 0.72, 13.8], [6.34, 5.09, 14.18], [8.58, 2.98, 16.08], [8.87, 6.42, 16.07], [6.4, 4.92, 18.0], [5.91, 0.81, 18.31], [8.6, 2.71, 19.46], [9.02, 6.13, 19.81], [6.35, 1.27, 21.63], [6.77, 4.64, 21.9], [9.46, 6.5, 23.13], [9.02, 2.54, 23.42], [7.22, 5.01, 25.26], [6.77, 1.03, 25.55], [9.45, 2.91, 26.78], [9.89, 6.3, 27.1], [7.25, 1.43, 28.88], [7.63, 4.84, 29.19], [15.0, 2.35, 1.46], [15.41, 6.48, 1.64], [12.75, 4.56, 2.94], [12.27, 1.16, 3.32], [14.98, 6.12, 5.01], [14.51, 2.75, 5.38], [11.86, 0.92, 6.61], [12.31, 4.91, 6.87], [14.07, 2.46, 8.73], [14.52, 6.43, 9.01], [11.85, 4.6, 10.24], [11.42, 1.25, 10.54], [14.08, 6.17, 12.31], [13.64, 2.82, 12.68], [11.08, 0.99, 13.98], [11.37, 4.94, 14.24], [13.41, 2.72, 16.06], [13.78, 6.54, 16.06], [11.44, 4.82, 17.89], [11.11, 0.92, 18.11], [13.7, 2.74, 19.44], [14.12, 6.14, 19.82], [11.47, 1.27, 21.57], [11.91, 4.62, 21.89], [14.57, 6.5, 23.13], [14.13, 2.53, 23.43], [12.34, 5.01, 25.26], [11.89, 1.02, 25.54], [14.56, 2.91, 26.78], [15.0, 6.3, 27.1], [12.36, 1.43, 28.88], [12.74, 4.84, 29.19], [5.3, 2.66, 16.0]]}, "notes_on_the_results": {"doubts": ["For the Hf interstitial, at the boundary: the two grains differ in potential, which draws its charge to one side, and which a real boundary's space charge would partly screen."]}, "run_times": ["search for forms and paths on the learned potential PET-MAD (325 atoms): 29,062 s on 16 vCPUs (AMD EPYC).", "r²SCAN relaxations of forms, paths and saddles in the DFT code, 69 runs (325 atoms): 29 to 624 s each on one H100.", "search for forms and paths on the learned potential PET-MAD, 16 runs (241 to 325 atoms): 3 to 13,495 s each on 8 vCPUs (AMD EPYC, Intel Xeon).", "r²SCAN single point, with a search for lower electronic states, in the DFT code, 24 runs (240 to 325 atoms): 26 to 54 s each on one H100.", "HSE06 stresses of the perfect crystal, for its lattice, in the DFT code (12 atoms): 42 s on 16 vCPUs (AMD EPYC).", "HSE06 single point, with a search for lower electronic states, in the DFT code, 5 runs (241 to 325 atoms): 81 to 160 s each on one H100.", "r²SCAN electronic permittivity of the perfect crystal (12 atoms): 29 s on 16 vCPUs (AMD EPYC).", "DD-PBE0 stresses of the perfect crystal, for its lattice, in the DFT code (12 atoms): 34 s on 16 vCPUs (AMD EPYC).", "DD-PBE0 single point, with a search for lower electronic states, in the DFT code, 5 runs (241 to 325 atoms): 94 to 187 s each on one H100.", "PBEsol stresses of the perfect crystal, for its lattice, in the DFT code (12 atoms): 10 s on 16 vCPUs (AMD EPYC).", "PBEsol single point, with a search for lower electronic states, in the DFT code, 5 runs (241 to 325 atoms): 16 to 28 s each on one H100.", "r²SCAN single point, with a search for lower electronic states, in the DFT code (324 atoms): 44 s on one H200.", "HSE06 single point, with a search for lower electronic states, in the DFT code, 2 runs (240 to 324 atoms): 86 to 144 s each on one H200.", "DD-PBE0 single point, with a search for lower electronic states, in the DFT code, 2 runs (240 to 324 atoms): 99 to 169 s each on one H200.", "PBEsol single point, with a search for lower electronic states, in the DFT code, 2 runs (240 to 324 atoms): 21 to 27 s each on one H200.", "r²SCAN band edges of the perfect crystal (12 atoms): 5 s on 16 vCPUs (AMD EPYC).", "HSE06 band edges of the perfect crystal (12 atoms): 14 s on 16 vCPUs (AMD EPYC).", "DD-PBE0 band edges of the perfect crystal (12 atoms): 16 s on 16 vCPUs (AMD EPYC).", "PBEsol band edges of the perfect crystal (12 atoms): 4 s on 16 vCPUs (AMD EPYC).", "r²SCAN relaxations of forms, paths and saddles in the DFT code, 42 runs (241 atoms): 175 to 5,480 s each on 16 vCPUs (AMD EPYC 9755, Intel Xeon 6975P-C, Intel Xeon Platinum 8375C, Intel Xeon Platinum 8488C)."]}